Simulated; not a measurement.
{"formula": "Ba3Pt2ZrO9", "space_group": "P6_3/mmc", "property": "Seebeck coefficient against doping and temperature", "of": {"carriers": "holes"}, "method": {"name": "Boltzmann equation at a constant relaxation time, on r²SCAN's bands with spin–orbit coupling", "program": "The DFT code and BoltzTraP2 26.3.1", "known_error": "In our only tests with gaps over 1 eV in r²SCAN, on three oxides and TiCoSb, whose gaps reach 2.2 eV, it fell short of all 14 measured coefficients, typically by a third. Our checks add no k-points between the lines that a note describes, so a value can occasionally be off by several times what they show, above all where many bands cross near an edge, as in a supercell."}, "notes": ["Each mass is that of one parabolic band with as many holes and the same conductivity or Seebeck coefficient.", "The values without an axis are for grains of all orientations side by side.", "While one sign of carrier conducts, the coefficient depends on how the relaxation time changes with energy, and not on its length. The second set of values has scattering in proportion to the density of states, which in doped crystals missed measurements by more, nearly always falling short, and sometimes had the wrong sign.", "The highest power factor is sought among the dopings of 10¹⁷ to 10²¹ per cm³ that give the coefficient the carriers' own sign, and leave the Fermi level within 0.5 eV of the gap.", "Doping only moves the Fermi level in the static crystal's bands, which is crude at 10²¹ per cm³. Phonon drag and polarons are left out, and whether the crystal can be so doped or so heated isn't calculated.", "The remaining notes are on the crystal's structure and ground state.", "In our tests on compounds of Rh, Ir, Pd, Pt or Au with oxygen or a halogen, the gap in r²SCAN was typically 30 to 50% narrower than HSE06's, which may itself be too wide.", "With spin–orbit coupling a gap in r²SCAN is usually too narrow, so it needn't be nearer the real one than the gap without."], "caution": "The crystal's structure or ground state is in some doubt; see the notes after the results.", "values": {"net_doping_per_cm3": [1e+18, 1e+19, 1e+20, 1e+21], "seebeck_coefficient_microvolt_per_K": {"300 K": [736, 538, 340, 146], "600 K": [785, 586, 388, 188], "900 K": [803, 604, 406, 203]}, "seebeck_coefficient_with_scattering_by_density_of_states_microvolt_per_K": {"300 K": [709, 511, 315, 139], "600 K": [802, 604, 406, 216], "900 K": [840, 641, 443, 246]}, "seebeck_coefficient_by_axis_microvolt_per_K": {"a": {"300 K": [704, 505, 307, 109], "600 K": [759, 560, 362, 164], "900 K": [789, 590, 392, 194]}, "c": {"300 K": [null, null, null, null], "600 K": [null, null, null, null], "900 K": [null, null, null, null]}}, "conductivity_over_relaxation_time_1e18_per_ohm_m_s": {"300 K": [null, null, null, null], "600 K": [null, null, null, null], "900 K": [null, null, null, null]}, "conductivity_over_relaxation_time_by_axis_1e18_per_ohm_m_s": {"a": {"300 K": [0.0036, 0.036, 0.35, 2.7], "600 K": [0.0022, 0.022, 0.21, 1.8], "900 K": [0.0017, 0.017, 0.16, 1.5]}, "c": {"300 K": [null, null, null, null], "600 K": [null, null, null, null], "900 K": [null, null, null, null]}}, "fermi_level_below_the_valence_band_top_eV": {"300 K": [-0.16, -0.1, -0.04, 0.03], "600 K": [-0.38, -0.26, -0.14, -0.01], "900 K": [-0.6, -0.42, -0.24, -0.05]}, "conductivity_mass_in_electron_masses": {"300 K": [null, null, null, null], "600 K": [null, null, null, null], "900 K": [null, null, null, null]}, "seebeck_mass_in_electron_masses": {"300 K": [6.5, 6.5, 6.5, 5.9], "600 K": [4.8, 4.8, 4.7, 4.3], "900 K": [3.7, 3.7, 3.6, 3.3]}, "highest_power_factor_over_relaxation_time_1e10_W_per_m_K2_s": {"300 K": null, "600 K": null, "900 K": null}, "doping_at_that_power_factor_per_cm3": {"300 K": null, "600 K": null, "900 K": null}, "seebeck_coefficient_at_that_power_factor_microvolt_per_K": {"300 K": null, "600 K": null, "900 K": null}, "gap_of_these_bands_eV": 2.22}, "structure": {"cell": {"a": 5.809, "c": 14.701}, "sites": [["Ba", "2b", 0, 0, 0.25], ["Ba", "4f", "1/3", "2/3", 0.0907], ["Pt", "4f", "1/3", "2/3", 0.6575], ["Zr", "2a", 0, 0, 0], ["O", "6h", 0.516, 0.032, 0.25], ["O", "12k", 0.1686, 0.3372, 0.5805]], "relaxed_in": "r²SCAN", "starting_structure": "a guess, made by putting other elements into another crystal's structure, and relaxing or resizing it with learned potentials"}, "ground_state": {"method": "r²SCAN", "program": "dft", "energy_above_hull_meV_per_atom": 0, "magnetic_order": "none"}, "notes_on_the_results": {"notes": ["The bands have a gap of 2.22 eV, against a gap of 2.38 eV without spin–orbit coupling.", "The sums count the calculated bands' states within 1.2 eV of the band edges, with BoltzTraP2's limit on the Fermi function's argument (fd._FD_XMAX) set to 60. For the second set, our script finds the mean squared velocity at each energy in bins of 0.005 meV, on up to eight randomly shifted k-meshes.", "BoltzTraP2 interpolated the bands from 63 k-points that symmetry leaves distinct, and misses further points near the edges by about 2 meV. The crystal's lattice planes lie up to 14.7 Å apart, so each k-point near a band edge was put on a line of 12 across the zone, at right angles to those planes. As a check, the sums were repeated with lines of half as many, and with a Fourier series that is smoother from one line to the next, each time with other random shifts. That changes the given tables of Seebeck coefficients and conductivities by 3% or less, with a coefficient's size taken as at least 86 μV/K and at most 500. Any that it changes by over 5%, or doesn't give, is null, as is an axis's coefficient wherever its conductivity is. So is any mass or power factor that rests on one, or itself changes by over 10%, or whose best doping isn't settled.", "The remaining notes are on the crystal's structure and ground state.", "The ground state's band edges weren't searched for again with spin–orbit coupling, so its gap with that may be too wide."]}, "run_times": {"this_property": ["r²SCAN+SOC single point with band energies, 2 runs (30 atoms, 32 k-points): 50 s (bands at 16 k-points) and 64 s (bands at 39 k-points) on 16 vCPUs (Intel Xeon).", "r²SCAN+SOC single point with band energies (30 atoms, 32 k-points, bands at 50 k-points): 2.6 min on 16 vCPUs (Intel Xeon).", "BoltzTraP2, band interpolation and Boltzmann transport, 3 runs (30 atoms, 18 bands): from 10 s (36 irreducible k-points) to 17 s (63 irreducible k-points) on 4 vCPUs (AMD EPYC), summing to 40 s.", "Together these used 74 vCPU-minutes."]}}